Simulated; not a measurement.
{"formula": "Pd15InSn4", "space_group": "P4/mmm", "property": "optical response and colour of a metal", "method": {"name": "r²SCAN", "program": "dft", "known_error": "In our tests on 21 metals, its reflectance near 633 nm missed the measured one by 4 percentage points in the median, but by 19 to 28 in copper, TiN and AuAl₂, and in an earlier test by 38 in VN."}, "notes": ["The spectrum is that of independent particles, without local fields or spin–orbit coupling. The free electrons' damping isn't calculated, but taken as 0.1 eV. The transitions between bands are smeared by 0.1 eV, and their lifetimes, which would smooth peaks and dips, are left out.", "A reflectance is a flat surface's at normal incidence, and the colour is that of its mirror reflection in daylight. They and ε are means over polarisations. The film is free-standing and has that mean ε, and the sunlight is AM1.5G. The sphere is far smaller than the wavelength, and a value for a range is a mean over photon energy.", "The lowest plasmon is taken as the first energy at which ε₁ rises through zero with an ε₂ under 2, or under 5 if that zero is sharp."], "structure": {"cell": {"a": 4.002, "c": 20}, "sites": [["Pd", "1a", 0, 0, 0], ["Pd", "2e", 0, 0.5, 0.5], ["Pd", "2g", 0, 0, 0.201], ["Pd", "2g", 0, 0, 0.4002], ["Pd", "4i", 0, 0.5, 0.1007], ["Pd", "4i", 0, 0.5, 0.3002], ["In", "1c", 0.5, 0.5, 0], ["Sn", "2h", 0.5, 0.5, 0.1988], ["Sn", "2h", 0.5, 0.5, 0.3997]], "relaxed_in": "r²SCAN", "starting_structure": "a calculated one from the Alexandria database"}, "values": {"unscreened_plasma_energy_of_free_electrons_eV": 2.94, "least_unscreened_plasma_energy_over_polarisations_eV": 2.46, "polarisation_of_plasmon_and_onset": "across c", "lowest_plasmon_eV": null, "interband_onset_eV": null, "reflectance_percent": {"450 nm": 63, "550 nm": 67, "633 nm": 68, "650 nm": 68}, "permittivity_at_633_nm": {"ε1": -11, "ε2": 33}, "interband_ε2": {"0.5 eV": 43, "0.75 eV": 32, "1 eV": 33, "1.25 eV": 51, "1.5 eV": 50, "2 eV": 31, "3 eV": 12, "5 eV": 5.3}, "plasmonic_quality_−ε1/ε2_at_633_nm": 0.35, "colour_CIELAB": {"L*": 85, "a*": -1, "b*": 4, "C*": 4}, "sunlight_absorbed_by_an_opaque_piece_percent": 36, "daylight_through_a_10_nm_film_percent": 16, "width_of_hyperbolic_range_eV": 0.0, "absorption_of_a_small_sphere_in_water_um2_per_um3": {"400 to 700 nm": 14, "700 to 1350 nm": 2.7}, "mean_interband_ε2_from_800_to_2500_nm": 41}, "ground_state": {"method": "r²SCAN", "program": "dft", "energy_above_hull_meV_per_atom": 8, "magnetic_order": "none"}, "notes_on_the_results": {"notes": ["The free electrons' plasma energy is 2.94 eV (3.2 across c and 2.5 along c). The plasmon is given for light polarised across c, where the crystal conducts best. That polarisation's ε₁ first rises through zero at 0.54 eV, but with an ε₂ of 44 that is too damped to count as a plasmon. That polarisation has no plasmon up to 24 eV.", "Up to 8 eV, the mean ε₂ of the transitions between bands has a local peak of 53 at 1.4 eV. For light polarised across c, the ε₂ of the transitions between bands is already over 1 at 0.3 eV, the lowest energy that is looked at, so no onset is given.", "The absorption of a small sphere of it in water has no strong, clear peak between 0.5 and 5 eV, but rises to 79 μm² per μm³ by 5 eV. The sphere's plasmon needs ε₁ near −3.5 and a small ε₂."]}, "run_times": {"this_property": ["r²SCAN single point with independent-particle optics (20 atoms, 256 k-points, 128-point k-mesh for the optics, 343 bands, k·p interpolation between the k-points): 2.4 min on 16 vCPUs (Intel Xeon)."]}}